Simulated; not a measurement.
{"formula": "La2Ru2Ge2C", "space_group": "C2/m", "property": "plasma frequency and Fermi velocity", "method": {"name": "r²SCAN", "program": "The DFT code and BoltzTraP2 26.3.1", "known_error": "In our tests on 28 metals, its plasma frequencies missed the measured ones by 13% in the median and were mostly too high, most of all in the magnets Fe and FeSn, at 1.7 and 2.6 times the measured."}, "notes": ["BoltzTraP2 interpolated the bands from 418 irreducible k-points. The sums over the Fermi surface are at 300 K, without spin–orbit coupling. The plasma frequency is Drude's, unscreened. All electrons are taken to have one mean free path λ, which isn't calculated. Correlations that make electrons heavier are left out."], "values": {"plasma_frequency_eV": 2.73, "rms_fermi_velocity_1e5_m_per_s": 3.27, "resistivity_times_mean_free_path_1e-16_ohm_m2": 23.6, "lowest_plasma_frequency_eV": 2.0, "highest_plasma_frequency_eV": 3.34, "resistivity_times_mean_free_path_along_best_axis_1e-16_ohm_m2": 16.5, "resistivity_times_mean_free_path_along_worst_axis_1e-16_ohm_m2": 39.5}, "structure": {"cell": {"a": 11.41, "b": 4.207, "c": 7.26, "beta": 127.35}, "sites": [["La", "4i", 0.4427, 0, 0.7015], ["Ru", "4i", 0.1907, 0, 0.0808], ["Ge", "4i", 0.1777, 0, 0.7275], ["C", "2a", 0, 0, 0]], "relaxed_in": "r²SCAN", "starting_structure": "a calculated one, made by putting other elements into a structure from the Materials Project or the Crystallography Open Database and relaxing it with the learned potential PET-OMat"}, "ground_state": {"method": "r²SCAN", "program": "dft", "energy_above_hull_meV_per_atom": 0, "magnetic_order": "none"}, "notes_on_the_results": {"notes": ["The plasma frequency is 3.34 eV along b, 2.68 at 13° from the normal to the bc plane and 2.00 at 13° from c, with a root mean square of 2.73. On their own k-mesh, these sums have 0.53 states per eV and atom at the Fermi level.", "The resistivity times λ is 16.5 × 10⁻¹⁶ Ω m² along b, 24.2 at 10° from the normal to the bc plane and 39.5 at 10° from c, with a harmonic mean of 23.6."]}, "run_times": {"this_property": ["r²SCAN single point with band energies, 3 runs (7 atoms, 360 k-points): from 10 s (bands at 164 k-points) to 15 s (bands at 418 k-points) on 16 vCPUs (AMD EPYC), summing to 38 s.", "BoltzTraP2, band interpolation and Boltzmann transport, 2 runs (7 atoms, 4 bands): 2 s (164 irreducible k-points) and 2 s (418 irreducible k-points) on 4 vCPUs (AMD EPYC).", "Together these used 10 vCPU-minutes."]}}